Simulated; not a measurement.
{"title": "Selective deposition: Mo(CO)₆ [hexacarbonylmolybdenum] on a layer of the inhibitor CF₃COOH [trifluoroacetic acid] on amorphous SiO₂ with 4.1 OH per nm²", "layer": {"each_molecule_binds_by": "CF₃COOH + OH* → C₂O₂F₃* + H₂O", "molecules_in_the_full_cell": 5, "molecules_per_nm2": 3.4, "note": "The layer is taken as given here, whether or not it would form and last at a process's temperature."}, "notation": "A star marks what is bound to the surface, and an inhibitor's group is written as its formula in square brackets.", "series": [{"series": "Selective deposition: Mo(CO)₆ [hexacarbonylmolybdenum] on a layer of CF₃COOH [trifluoroacetic acid] on each surface", "what_changes": "the surface"}, {"series": "Selective deposition: each precursor on a layer of CF₃COOH [trifluoroacetic acid] on amorphous SiO₂ with 4.1 OH per nm²", "what_changes": "the precursor"}, {"series": "Selective deposition: Mo(CO)₆ [hexacarbonylmolybdenum] on a layer of each inhibitor on amorphous SiO₂ with 4.1 OH per nm²", "what_changes": "the inhibitor"}], "method": {"slab": "The slab was cut from a glass that the learned potential PET-MAD-S 1.6 quenched from the melt, and that r²SCAN+rVV10 relaxed to zero stress. Its lower part is held, and the cut bonds there are capped with H or OH. That potential chose which silanols to condense, and annealed the top, and r²SCAN+rVV10 then chose among several forms. Learned potentials proposed the layer's packing. For this record DFT relaxed all but the 34 held atoms of the slab's 126 (Si₂₉C₁₀H₇O₆₅F₁₅), in a periodic cell of 12.05 by 12.04 Å at 91° (1.45 nm²) that is 30 Å high. Those atoms and that height are the full layer's.", "dft": "Plane-wave PAW DFT, with a cutoff of 570 eV (around which the plane waves fade out), the Γ point alone, Gaussian smearing of 0.01 eV and a dipole correction. Each gas is one molecule in a box, at the same cutoff. Structures were converged on r²SCAN+rVV10's own forces, to 0.05 eV/Å, or at worst 0.1, unless a doubt says otherwise, by our optimiser, in which a learned potential only chooses the next point. Each energy is then a single point with a search for lower electronic states, magnetic ones included. The values in HSE06-D3(BJ), optB88-vdW, rev-vdW-DF2 and ωB97M-V are such single points on r²SCAN+rVV10's structures, and not those methods' own minima or saddles.", "search": "The structures were proposed by the potential PET-MAD (PET-MAD-S 1.6, learned from r²SCAN without spin), with D3(BJ) added. For binding, the whole precursor was dropped on the layer from up to 32 starts, and the lowest were briefly annealed with the layer. A reaction's own start counts as bound too, unless the potential's way in to it has a hump that would hinder it. A lower start behind such a hump is noted, or listed as a reaction if it binds by over 1.8 eV. Each search's energies count from the lowest, in DFT, of a few forms of the layer alone, among them any lower one that it had itself made. These reactions were searched, unless a note says otherwise: the sort that is fastest on the clean face and up to two others, at the roomiest places that the layer leaves, and the likeliest of a few sorts of attack on the inhibitor. For each, the precursor was lowered into the layer from up to 32 starts, held with its bonds half made, and annealed. The lowest structures were climbed to saddles, or scanned along those bonds. Where the top was low, the precursor was also drawn back out by stages, to look for a higher point on its way in. DFT then converged the best path's top and its products, but didn't follow the path between them. A saddle has a negative curvature in DFT along the reacting bonds, and may have soft unstable motions besides. Where none was reached, the top is a structure that springs held, without the springs' energy, which can lie above or below the true saddle. Where the way in has a top too, the values are for the one whose free energy at 500 K is estimated to be higher, and each rate takes whichever is higher by its own method and temperature. A second learned potential also annealed some of the best structures, and its structure is used where DFT found that clearly lower. A lower pose or path, or another reaction altogether, may exist.", "states": "All of these are r²SCAN+rVV10's, unless a key names another method. An atom's number is its place in the cell, and a bonded neighbour is any atom within about 1.3 times the sum of the covalent radii, which at a saddle can be a mere contact. Energies count from the surface before the step, with any arriving gas far away. A slab's gap and edges are those of the whole thin slab at its k-points, surface states and underside included, so they aren't the material's own. The dipole is the whole cell's, and is positive where its positive end is on top. The room above a site is the mean distance to the inhibitors' nearest heavy atom from points 1.5, 3 and 4.5 Å above it, each counted up to 6 Å. Positions are those of the precursor and the atoms that hold it, with the vacuum along +z.", "rates": "Rates are by transition-state theory, from each named method's energies on r²SCAN+rVV10's structures, with a value for each temperature. The spread is the range of the methods' logarithms. rev-vdW-DF2 and optB88-vdW are close kin, so their agreement shows little. Gases are ideal, with their translation, rigid rotation, symmetry number and spin. Calculated vibrations are r²SCAN+rVV10's harmonic ones, of the whole molecule and of the surface's light atoms that it engages. A small imaginary one counts as real, and any under 50 cm⁻¹ is raised to that. Vibrations from the clean face are r²SCAN+rVV10's harmonic ones for the same sort of state without the inhibitor, so they leave out any entropy that crowding takes. Estimated vibrations come from a rule of ours, which turns a gas's rigid motions into soft vibrations and is fitted to calculated ones, so their prefactors are only typical ones. On 919 calculated states, most of them outside that fit, it misses the free energy's thermal part by 12% on average (about 13-fold in a rate at 280 °C), and by far more with bulky ligands, so it's shifted to match a like calculated state where there is one. For a bulky precursor that is bonded or reacting on an insulator's layer, that shift instead comes from fits of ours to how tightly its structure is held, made on about 4,000 calculated states. With each face left out in turn, they miss those states' thermal part by 5% on average (about threefold in a rate at 250 °C). They're less sure in the most crowded states, and at a top that is no saddle. Every site is taken to cover 0.2 nm², to match the calculated one, to ignore its neighbours and to trap each molecule that strikes it while it's empty. Desorption follows from that by detailed balance. “At once” marks a constant over kT/h, about 10¹³ s⁻¹, where this theory fails and no spread is given. A reaction's rate is how fast an unreacted site is converted for good, if that were its only reaction. A product can fall back until its by-product leaves, or until a further step uses it up, which is assumed to take a second. Only the time that a site spends unreacted is counted, so a rate can exceed that step's. The rate includes the wait for a molecule, so it can't exceed the collisions, and methods that all reach that limit may still differ on the barrier. Tunnelling, other conformers and a weakly bound molecule's free gliding are left out, so the spread isn't the whole error. These are single steps on an ideal face, and not rates of growth."}, "known_errors": ["This method's transition states missed our check against measurements: r²SCAN+rVV10 put 18 of 19, mostly of small molecules on silicon and metals, lower against the gas than experiments do, and was off by 0.38 eV on average (76% of their mean size, or 3.7 decades in a rate at 250 °C), and rev-vdW-DF2 by 0.30 eV (59%). A second check judged r²SCAN+rVV10's mean errors by pass marks that we fixed beforehand. Its measurements are mostly of small molecules, and its desorptions mostly of weakly bound ones, near 200 K. The 55 free-energy barriers to desorption from metals were 22% off, mostly too high, which passes, but is no better than guessing one value for all (rev-vdW-DF2 was 30% off, mostly too low, and misses). Without Au and Ag r²SCAN+rVV10's error is 32%, which would miss. The 31 on bare oxides and graphite were 18% off, which passes (rev-vdW-DF2 was 29% off, and misses). The 20 prefactors of desorption were 1.5 decades off, mostly too high, which only just passes, but is no better than guessing one value for all. The 16 free-energy barriers to a first reaction on metals were 26% off, mostly too low, which misses (rev-vdW-DF2 was 26% off, mostly too low, and misses). The 14 free-energy barriers to a layer's decomposition on metals were 51% off, mostly too high, which misses, and is no better than guessing one value for all (rev-vdW-DF2 was 50% off, and misses). The worst was four times too high, in a perfect layer that left its fragments no free site, and 3 more layers gave no value. The 10 chances that a precursor reacts at a collision were 4.2 decades off, too high in 8, which misses, and is no better than guessing one value for all (rev-vdW-DF2 was 4.0 decades off, too high in 8, and misses). About half of those references are our estimates from the dose that saturates a face, whereas the calculation is for its best site. The 12 chances that H₂ or CH₄ reacts at a collision with a metal were 1.6 decades off, too high in 12, which passes (rev-vdW-DF2 was 1.0 decades off, too high in 10, and passes). The 43 full layers' densities were 27% off, which misses. On metals the outcome was right for 42 of 43 molecules that react on heating, and 18 of 27 that leave whole, which misses. Another 5 of its slowest cases hadn't ended. No rate was checked for a precursor of Mo, Ru or Hf, on a native oxide, or for any precursor on a layer.", "The layer is one packing in a small periodic cell, on an ideal slab, and a missing molecule repeats in every cell. A real layer has a range of gaps, and boundaries and dirt, and can spread aside to make room. A co-reactant can also change it, as by hydrolysing a silane's remaining ligands. So these numbers don't say whether a real film grows. No barrier in a layer has been checked against a measurement.", "Forty cases on layers were searched again, from another seed and with twice the effort. In r²SCAN+rVV10, 76 bound states moved by 0.06 eV on average (5% of the binding), and three were lower by 0.2 to 0.9 eV. 126 reactions' tops moved by 0.15 eV (13% of their mean distance from the gas's level): 12 were lower by 0.2 to 1.3 eV, and 14 higher by 0.2 to 1.0. So the fastest rate at 250 °C moved over a hundredfold on 17 of 75 faces. Both searches share their potentials and their rules for sites, and can miss the same path.", "Outside the rates, energies are electronic ones, extrapolated to no smearing, with no zero-point, thermal or entropy terms and no spin–orbit coupling. They hold for this slab and coverage, and the slab's size wasn't varied for this case.", "These are calculated steps on ideal slabs, and no forecast of whether or where a film grows, even where the methods agree. A rule that we built on such steps called 22 of 50 published cases of selective deposition rightly (44%), where always saying “no selectivity” gets 25.", "The SiO₂ slab isn't in its lowest form. The values here count from the slab as it was prepared, unless they say otherwise."], "doubts": ["This is one patch of 1.5 nm² of one glass, whose sites differ from each other and from other patches'. It has strained small rings, and hollows about 5 Å deep."], "on_the_full_layer": {"the_layer_alone": {"room_above_the_roomiest_site_Å": 3.1, "gap_eV": {"r²SCAN+rVV10": 4.98, "HSE06-D3(BJ)": 6.46}, "band_edges_from_the_vacuum_eV": {"r²SCAN+rVV10": {"highest_filled": -8.24, "lowest_empty": -3.26}, "HSE06-D3(BJ)": {"highest_filled": -9.22, "lowest_empty": -2.76}}, "dipole_e_Å": -0.94}, "binding": {"value": {"quantity": "adsorption energy of the whole precursor, which is negative where it binds", "eV": {"r²SCAN+rVV10": -0.62, "HSE06-D3(BJ)": -0.51, "optB88-vdW": -0.74, "rev-vdW-DF2": -0.44, "ωB97M-V": -0.62}, "agreement": "The slab's 5 methods with dispersion agree on the sign, and span 0.30 eV, or 48% of r²SCAN+rVV10's value."}, "held_by": "no bond or hydrogen bond, going by distances", "shortest_distances_Å": {"its O to an inhibitor's C": 2.99}, "height_of_its_Mo_above_the_undisturbed_layer's_highest_heavy_atom_Å": 0.1, "bader_charge_of_the_bound_molecule_e": 0.01}, "reactions": [{"sort": "loss of its CO to the gas", "equation": "Mo(CO)₆ → Mo(CO)₅* + CO", "outcome": "DFT converged a saddle. On the way in between the inhibitors, the potential found no hump that lay above both its own top of the reaction and a level 1.1 eV under the gas.", "doubts": ["Some of these results are doubtful; see the notes after them."], "values": [{"quantity": "energy of the saddle, from the layer and the gas apart", "eV": {"r²SCAN+rVV10": 1.07, "HSE06-D3(BJ)": 1.24, "optB88-vdW": 0.86, "rev-vdW-DF2": 1.37, "ωB97M-V": 0.89}, "agreement": "The slab's 5 methods with dispersion agree on the sign, and span 0.51 eV, or 48% of r²SCAN+rVV10's value."}, {"quantity": "barrier, from the bound precursor to the saddle", "eV": {"r²SCAN+rVV10": 1.69, "HSE06-D3(BJ)": 1.76, "optB88-vdW": 1.6, "rev-vdW-DF2": 1.82, "ωB97M-V": 1.51}, "agreement": "The slab's 5 methods with dispersion span 0.31 eV, or 18% of r²SCAN+rVV10's value."}, {"quantity": "that top less the same reaction's on the clean face, each from its own reactants apart, in its own cell and at its own best site, which needn't be the same one", "eV": {"r²SCAN+rVV10": 0.7, "HSE06-D3(BJ)": 0.99, "optB88-vdW": 0.72, "rev-vdW-DF2": 0.85, "ωB97M-V": 0.67}, "agreement": "The slab's 5 methods with dispersion agree on the sign, and span 0.32 eV, or 46% of r²SCAN+rVV10's value."}, {"quantity": "reaction energy with all the products on the surface, from the layer and the gas apart", "eV": {"r²SCAN+rVV10": 0.85, "HSE06-D3(BJ)": 1.03, "optB88-vdW": 0.65, "rev-vdW-DF2": 1.17, "ωB97M-V": 0.64}, "agreement": "The slab's 5 methods with dispersion agree on the sign, and span 0.53 eV, or 62% of r²SCAN+rVV10's value."}, {"quantity": "reaction energy with its last product in the gas, from the layer and the gas apart", "eV": {"r²SCAN+rVV10": 1.02, "HSE06-D3(BJ)": 1.18, "optB88-vdW": 0.88, "rev-vdW-DF2": 1.31, "ωB97M-V": 0.81}, "agreement": "The slab's 5 methods with dispersion agree on the sign, and span 0.50 eV, or 49% of r²SCAN+rVV10's value."}], "states": [{"state": "the reaction's top", "energy_eV": 1.07, "lengths_Å": {"Mo127–O76": 3.06, "Mo127–C130": 3.63}, "height_of_its_Mo_above_the_undisturbed_layer's_highest_heavy_atom_Å": -1.9, "bonded_neighbours_Å": {"O76": "Si69 1.61, Si67 1.62", "Mo127": "C136 1.93, C128 2.04, C132 2.05, C138 2.05, C134 2.05", "C130": "O131 1.13"}, "bader_charges_e": {"O76": -1.67, "Mo127": 1.41, "C130": 1.21}, "gap_eV": {"r²SCAN+rVV10": 2.51, "HSE06-D3(BJ)": 3.24}, "dipole_e_Å": -1.31}, {"state": "the products on the surface", "energy_eV": 0.85, "lengths_Å": {"Mo127–O76": 2.58, "Mo127–C130": 5.42}, "height_of_its_Mo_above_the_undisturbed_layer's_highest_heavy_atom_Å": -2.4, "bonded_neighbours_Å": {"O76": "Si69 1.62, Si67 1.63", "Mo127": "C136 1.95, C128 2.02, C134 2.05, C138 2.05, C132 2.06", "C130": "O131 1.13"}, "bader_charges_e": {"O76": -1.67, "Mo127": 1.42, "C130": 1.21}, "gap_eV": {"r²SCAN+rVV10": 2.6, "HSE06-D3(BJ)": 3.43}, "dipole_e_Å": -1.36}, {"state": "the surface without what leaves", "energy_eV": 1.02, "lengths_Å": {"Mo127–O76": 2.58}, "height_of_its_Mo_above_the_undisturbed_layer's_highest_heavy_atom_Å": -2.4, "bonded_neighbours_Å": {"O76": "Si69 1.62, Si67 1.63", "Mo127": "C136 1.95, C128 2.02, C138 2.05, C134 2.05, C132 2.06"}, "bader_charges_e": {"O76": -1.67, "Mo127": 1.41}, "gap_eV": {"r²SCAN+rVV10": 2.6, "HSE06-D3(BJ)": 3.44}, "dipole_e_Å": -1.38}], "notes_on_the_results": {"doubts": ["Its saddle wasn't followed down to the reactants and the products."]}}, {"sort": "an attack at a lone pair of the inhibitor's O", "equation": "[C₂F₃O₂]* + Mo(CO)₆ → [C₂F₃O₂]Mo(CO)₅* + CO", "outcome": "DFT converged a saddle. On the way in between the inhibitors, the potential found no hump that lay above both its own top of the reaction and a level 1.1 eV under the gas.", "doubts": ["Some of these results are doubtful; see the notes after them."], "values": [{"quantity": "energy of the saddle, from the layer and the gas apart", "eV": {"r²SCAN+rVV10": 0.8, "HSE06-D3(BJ)": 0.96, "optB88-vdW": 0.63, "rev-vdW-DF2": 1.01, "ωB97M-V": 0.75}, "agreement": "The slab's 5 methods with dispersion agree on the sign, and span 0.38 eV, or 48% of r²SCAN+rVV10's value."}, {"quantity": "barrier, from the bound precursor to the saddle", "eV": {"r²SCAN+rVV10": 1.42, "HSE06-D3(BJ)": 1.47, "optB88-vdW": 1.37, "rev-vdW-DF2": 1.46, "ωB97M-V": 1.38}, "agreement": "The slab's 5 methods with dispersion span 0.10 eV, or 7% of r²SCAN+rVV10's value."}, {"quantity": "reaction energy with all the products on the surface, from the layer and the gas apart", "eV": {"r²SCAN+rVV10": 0.47, "HSE06-D3(BJ)": 0.58, "optB88-vdW": 0.25, "rev-vdW-DF2": 0.63, "ωB97M-V": 0.39}, "agreement": "The slab's 5 methods with dispersion agree on the sign, and span 0.38 eV, or 81% of r²SCAN+rVV10's value."}, {"quantity": "reaction energy with its last product in the gas, from the layer and the gas apart", "eV": {"r²SCAN+rVV10": 0.62, "HSE06-D3(BJ)": 0.68, "optB88-vdW": 0.44, "rev-vdW-DF2": 0.73, "ωB97M-V": 0.53}, "agreement": "The slab's 5 methods with dispersion agree on the sign, and span 0.29 eV, or 47% of r²SCAN+rVV10's value."}], "states": [{"state": "the reaction's top", "energy_eV": 0.8, "lengths_Å": {"Mo127–O113": 2.64, "Mo127–C128": 3.08}, "height_of_its_Mo_above_the_undisturbed_layer's_highest_heavy_atom_Å": -0.5, "bonded_neighbours_Å": {"O113": "C114 1.20", "Mo127": "C138 1.93, C130 2.02, C134 2.05, C136 2.05, C132 2.06", "C128": "O129 1.13"}, "bader_charges_e": {"O113": -1.21, "Mo127": 1.45, "C128": 1.18}, "gap_eV": {"r²SCAN+rVV10": 2.37, "HSE06-D3(BJ)": 3.1}, "dipole_e_Å": -1.29}, {"state": "the products on the surface", "energy_eV": 0.47, "lengths_Å": {"Mo127–O113": 2.24, "Mo127–C128": 4.87}, "height_of_its_Mo_above_the_undisturbed_layer's_highest_heavy_atom_Å": -0.7, "bonded_neighbours_Å": {"O113": "C114 1.20, Mo127 2.24", "Mo127": "C138 1.96, C130 2.04, C136 2.05, C134 2.05, C132 2.05, O113 2.24", "C128": "O129 1.13"}, "bader_charges_e": {"O113": -1.25, "Mo127": 1.48, "C128": 1.22}, "gap_eV": {"r²SCAN+rVV10": 2.2, "HSE06-D3(BJ)": 3.0}, "dipole_e_Å": -1.4}, {"state": "the surface without what leaves", "energy_eV": 0.62, "lengths_Å": {"Mo127–O113": 2.24}, "height_of_its_Mo_above_the_undisturbed_layer's_highest_heavy_atom_Å": -0.7, "bonded_neighbours_Å": {"O113": "C114 1.20, Mo127 2.24", "Mo127": "C138 1.96, C130 2.04, C132 2.05, C136 2.05, C134 2.05, O113 2.24"}, "bader_charges_e": {"O113": -1.25, "Mo127": 1.48}, "gap_eV": {"r²SCAN+rVV10": 2.19, "HSE06-D3(BJ)": 2.99}, "dipole_e_Å": -1.42}], "positions_Å": {"the reaction's top": "O113 6.43 10.17 17.07; C114 7.26 10.08 16.21; Mo127 5.27 11.52 19.02; C128 3.76 9.13 17.80; O129 2.75 8.64 17.88; C130 7.04 12.39 18.57; O131 8.01 12.98 18.39; C132 6.22 10.26 20.33; O133 6.75 9.57 21.07; C134 4.33 12.76 17.68; O135 3.83 13.49 16.96; C136 3.45 11.00 19.83; O137 2.47 10.85 20.40; C138 5.16 12.91 20.37; O139 5.11 13.74 21.16"}, "notes_on_the_results": {"doubts": ["Its saddle wasn't followed down to the reactants and the products."]}}], "rates": {"celsius": [150, 250, 350], "gas_pressure_Pa": 10, "log10_collisions_with_a_site_per_second": [4.2, 4.2, 4.1], "the_whole_molecule": {"vibrations": "estimated", "entropy_of_adsorption_J_per_mol_K_at_250_C_and_1_bar": -162, "desorption": {"log10_prefactor_per_second_at_250_C": 16.4, "arrhenius_activation_energy_eV_at_250_C": {"r²SCAN+rVV10": 0.51, "optB88-vdW": 0.63, "HSE06-D3(BJ)": 0.4, "ωB97M-V": 0.51}, "log10_rate_constant_per_second": {"r²SCAN+rVV10": [10.4, 11.5, 12.3], "rev-vdW-DF2": [12.5, "at once", "at once"], "optB88-vdW": [8.9, 10.4, 11.3], "HSE06-D3(BJ)": [11.6, 12.6, "at once"], "ωB97M-V": [10.3, 11.5, 12.3], "spread": [3.6, null, null]}}, "log10_share_of_sites_taken_if_it_did_not_react": {"r²SCAN+rVV10": [-6.2, -7.4, -8.2], "rev-vdW-DF2": [-8.3, -9.1, -9.6], "optB88-vdW": [-4.7, -6.2, -7.2], "HSE06-D3(BJ)": [-7.4, -8.4, -9.0], "ωB97M-V": [-6.1, -7.3, -8.2], "spread": [3.6, 2.9, 2.4]}}, "reactions": [{"equation": "Mo(CO)₆ → Mo(CO)₅* + CO", "vibrations": "from the clean face and estimated", "over_its_transition_state_from_the_bound_molecule": {"log10_prefactor_per_second_at_250_C": 12.7, "log10_rate_constant_per_second": {"r²SCAN+rVV10": [-7.2, -3.4, -0.8], "rev-vdW-DF2": [-8.7, -4.6, -1.9], "optB88-vdW": [-6.2, -2.6, -0.1], "HSE06-D3(BJ)": [-8.1, -4.1, -1.4], "ωB97M-V": [-5.1, -1.7, 0.6], "spread": [3.6, 2.9, 2.5]}}, "log10_rate_per_site_per_second_if_it_were_the_only_reaction": {"r²SCAN+rVV10": [-13.4, -10.8, -9.0], "rev-vdW-DF2": [-17.0, -13.7, -11.5], "optB88-vdW": [-10.9, -8.8, -7.4], "HSE06-D3(BJ)": [-15.5, -12.5, -10.5], "ωB97M-V": [-11.2, -9.1, -7.6], "spread": [6.1, 4.9, 4.1]}}, {"equation": "[C₂F₃O₂]* + Mo(CO)₆ → [C₂F₃O₂]Mo(CO)₅* + CO, where the inhibitor's group is in square brackets", "vibrations": "calculated and estimated", "over_its_transition_state_from_the_bound_molecule": {"log10_prefactor_per_second_at_250_C": 12.8, "arrhenius_activation_energy_eV_at_250_C": {"r²SCAN+rVV10": 1.41, "rev-vdW-DF2": 1.44, "optB88-vdW": 1.35, "HSE06-D3(BJ)": 1.46, "ωB97M-V": 1.36}, "log10_rate_constant_per_second": {"r²SCAN+rVV10": [-4.0, -0.8, 1.4], "rev-vdW-DF2": [-4.4, -1.1, 1.1], "optB88-vdW": [-3.3, -0.3, 1.8], "HSE06-D3(BJ)": [-4.6, -1.3, 1.0], "ωB97M-V": [-3.4, -0.3, 1.8], "spread": [1.3, 1.0, 0.8]}}, "log10_reverse_rate_constant_per_second": {"r²SCAN+rVV10": [8.3, 9.0, 9.5], "rev-vdW-DF2": [7.6, 8.5, 9.1], "optB88-vdW": [7.7, 8.6, 9.1], "HSE06-D3(BJ)": [7.6, 8.5, 9.1], "ωB97M-V": [7.9, 8.7, 9.2], "spread": [0.7, 0.5, 0.4]}, "desorption_of_its_by_product": "at once", "log10_chance_that_a_colliding_molecule_reacts_before_it_leaves": {"r²SCAN+rVV10": [-14.3, -12.3, -10.9], "rev-vdW-DF2": [-16.9, -14.4, -12.6], "optB88-vdW": [-12.3, -10.6, -9.5], "HSE06-D3(BJ)": [-16.2, -13.8, -12.2], "ωB97M-V": [-13.8, -11.8, -10.5], "spread": [4.6, 3.8, 3.1]}, "log10_rate_per_site_per_second_if_it_were_the_only_reaction": {"r²SCAN+rVV10": [-10.1, -8.1, -6.8], "rev-vdW-DF2": [-12.7, -10.2, -8.5], "optB88-vdW": [-8.1, -6.5, -5.4], "HSE06-D3(BJ)": [-12.0, -9.7, -8.1], "ωB97M-V": [-9.6, -7.7, -6.4], "spread": [4.6, 3.7, 3.1]}}]}}, "on_the_layer_with_one_molecule_missing": {"the_layer_alone": {"room_above_the_roomiest_site_Å": 3.7, "gap_eV": {"r²SCAN+rVV10": 5.1, "HSE06-D3(BJ)": 6.58}, "band_edges_from_the_vacuum_eV": {"r²SCAN+rVV10": {"highest_filled": -8.22, "lowest_empty": -3.12}, "HSE06-D3(BJ)": {"highest_filled": -9.19, "lowest_empty": -2.61}}, "dipole_e_Å": -0.68}, "binding": {"value": {"quantity": "adsorption energy of the whole precursor, which is negative where it binds", "eV": {"r²SCAN+rVV10": -0.68, "HSE06-D3(BJ)": -0.62, "optB88-vdW": -0.81, "rev-vdW-DF2": -0.5, "ωB97M-V": -0.69}, "agreement": "The slab's 5 methods with dispersion agree on the sign, and span 0.31 eV, or 46% of r²SCAN+rVV10's value."}, "held_by": "no bond or hydrogen bond, going by distances", "shortest_distances_Å": {"its O to the face's O": 2.81}, "height_of_its_Mo_above_the_undisturbed_layer's_highest_heavy_atom_Å": -0.6, "bader_charge_of_the_bound_molecule_e": 0.0}, "reactions": [{"sort": "loss of its CO to the gas", "equation": "Mo(CO)₆ → Mo(CO)₅* + CO", "outcome": "DFT converged a saddle, which in the learned potential leads from the whole precursor to the products. On the way in between the inhibitors, the potential found no hump that lay above both its own top of the reaction and a level 1.1 eV under the gas.", "values": [{"quantity": "energy of the saddle, from the layer and the gas apart", "eV": {"r²SCAN+rVV10": 0.76, "HSE06-D3(BJ)": 0.85, "optB88-vdW": 0.54, "rev-vdW-DF2": 0.98, "ωB97M-V": 0.64}, "agreement": "The slab's 5 methods with dispersion agree on the sign, and span 0.44 eV, or 58% of r²SCAN+rVV10's value."}, {"quantity": "barrier, from the bound precursor to the saddle", "eV": {"r²SCAN+rVV10": 1.44, "HSE06-D3(BJ)": 1.47, "optB88-vdW": 1.36, "rev-vdW-DF2": 1.47, "ωB97M-V": 1.33}, "agreement": "The slab's 5 methods with dispersion span 0.14 eV, or 10% of r²SCAN+rVV10's value."}, {"quantity": "that top less the same reaction's on the clean face, each from its own reactants apart, in its own cell and at its own best site, which needn't be the same one", "eV": {"r²SCAN+rVV10": 0.38, "HSE06-D3(BJ)": 0.6, "optB88-vdW": 0.4, "rev-vdW-DF2": 0.45, "ωB97M-V": 0.42}, "agreement": "The slab's 5 methods with dispersion agree on the sign, and span 0.22 eV, or 58% of r²SCAN+rVV10's value."}, {"quantity": "reaction energy with all the products on the surface, from the layer and the gas apart", "eV": {"r²SCAN+rVV10": 0.38, "HSE06-D3(BJ)": 0.47, "optB88-vdW": 0.15, "rev-vdW-DF2": 0.62, "ωB97M-V": 0.19}, "agreement": "The slab's 5 methods with dispersion agree on the sign, and span 0.47 eV, or 124% of r²SCAN+rVV10's value."}, {"quantity": "reaction energy with its last product in the gas, from the layer and the gas apart", "eV": {"r²SCAN+rVV10": 0.6, "HSE06-D3(BJ)": 0.67, "optB88-vdW": 0.46, "rev-vdW-DF2": 0.81, "ωB97M-V": 0.4}, "agreement": "The slab's 5 methods with dispersion agree on the sign, and span 0.41 eV, or 68% of r²SCAN+rVV10's value."}], "states": [{"state": "the reaction's top", "energy_eV": 0.76, "lengths_Å": {"Mo122–O76": 2.97, "Mo122–C123": 3.17}, "height_of_its_Mo_above_the_undisturbed_layer's_highest_heavy_atom_Å": -1.6, "bonded_neighbours_Å": {"O76": "Si67 1.62, Si69 1.62", "Mo122": "C133 1.93, C129 2.03, C125 2.03, C131 2.05, C127 2.07", "C123": "O124 1.13"}, "bader_charges_e": {"O76": -1.68, "Mo122": 1.42, "C123": 1.18}, "gap_eV": {"r²SCAN+rVV10": 2.51, "HSE06-D3(BJ)": 3.25}, "dipole_e_Å": -1.18}, {"state": "the products on the surface", "energy_eV": 0.38, "lengths_Å": {"Mo122–O76": 2.53, "Mo122–C123": 5.13}, "height_of_its_Mo_above_the_undisturbed_layer's_highest_heavy_atom_Å": -1.9, "bonded_neighbours_Å": {"O76": "Si67 1.63, Si69 1.64, Mo122 2.53", "Mo122": "C133 1.94, C129 2.03, C125 2.03, C131 2.05, C127 2.06, O76 2.53", "C123": "O124 1.13"}, "bader_charges_e": {"O76": -1.67, "Mo122": 1.42, "C123": 1.22}, "gap_eV": {"r²SCAN+rVV10": 2.66, "HSE06-D3(BJ)": 3.46}, "dipole_e_Å": -1.26}, {"state": "the surface without what leaves", "energy_eV": 0.6, "lengths_Å": {"Mo122–O76": 2.5}, "height_of_its_Mo_above_the_undisturbed_layer's_highest_heavy_atom_Å": -2.0, "bonded_neighbours_Å": {"O76": "Si67 1.63, Si69 1.64, Mo122 2.50", "Mo122": "C133 1.95, C129 2.02, C125 2.03, C127 2.06, C131 2.06, O76 2.50"}, "bader_charges_e": {"O76": -1.67, "Mo122": 1.42}, "gap_eV": {"r²SCAN+rVV10": 2.64, "HSE06-D3(BJ)": 3.46}, "dipole_e_Å": -1.26}], "positions_Å": {"the reaction's top": "Si67 3.39 10.28 13.97; Si69 5.96 11.33 14.39; O76 4.58 10.71 14.97; Mo122 4.42 11.07 17.92; C123 3.30 13.24 15.89; O124 3.21 14.35 15.76; C125 5.39 9.28 17.78; O126 5.93 8.29 17.96; C127 2.65 10.01 17.94; O128 1.71 9.36 17.98; C129 6.22 12.00 17.86; O130 7.26 12.49 17.86; C131 3.53 12.77 18.63; O132 3.09 13.66 19.20; C133 4.67 10.74 19.80; O134 4.82 10.53 20.92"}}, {"sort": "an attack at a lone pair of the inhibitor's O", "equation": "[C₂F₃O₂]* + Mo(CO)₆ → [C₂F₃O₂]Mo(CO)₅* + CO"}], "rates": {"celsius": [150, 250, 350], "gas_pressure_Pa": 10, "log10_collisions_with_a_site_per_second": [4.2, 4.2, 4.1], "the_whole_molecule": {"vibrations": "estimated", "entropy_of_adsorption_J_per_mol_K_at_250_C_and_1_bar": -162, "desorption": {"log10_prefactor_per_second_at_250_C": 16.4, "arrhenius_activation_energy_eV_at_250_C": {"r²SCAN+rVV10": 0.57, "rev-vdW-DF2": 0.38, "optB88-vdW": 0.7, "HSE06-D3(BJ)": 0.51, "ωB97M-V": 0.58}, "log10_rate_constant_per_second": {"r²SCAN+rVV10": [9.6, 11.0, 11.8], "rev-vdW-DF2": [11.8, 12.7, "at once"], "optB88-vdW": [8.0, 9.7, 10.7], "HSE06-D3(BJ)": [10.4, 11.6, 12.3], "ωB97M-V": [9.5, 10.9, 11.7], "spread": [3.8, 3.0, null]}}, "log10_share_of_sites_taken_if_it_did_not_react": {"r²SCAN+rVV10": [-5.4, -6.8, -7.7], "rev-vdW-DF2": [-7.6, -8.6, -9.2], "optB88-vdW": [-3.8, -5.5, -6.6], "HSE06-D3(BJ)": [-6.2, -7.4, -8.2], "ωB97M-V": [-5.3, -6.7, -7.6], "spread": [3.8, 3.1, 2.6]}}, "reactions": [{"equation": "Mo(CO)₆ → Mo(CO)₅* + CO", "vibrations": "calculated and estimated", "over_its_transition_state_from_the_bound_molecule": {"log10_prefactor_per_second_at_250_C": 12.3, "arrhenius_activation_energy_eV_at_250_C": {"r²SCAN+rVV10": 1.42, "rev-vdW-DF2": 1.46, "optB88-vdW": 1.34, "HSE06-D3(BJ)": 1.46, "ωB97M-V": 1.31}, "log10_rate_constant_per_second": {"r²SCAN+rVV10": [-4.7, -1.4, 0.8], "rev-vdW-DF2": [-5.1, -1.8, 0.5], "optB88-vdW": [-3.7, -0.7, 1.4], "HSE06-D3(BJ)": [-5.1, -1.8, 0.5], "ωB97M-V": [-3.3, -0.4, 1.7], "spread": [1.8, 1.4, 1.2]}}, "log10_reverse_rate_constant_per_second": {"r²SCAN+rVV10": [8.1, 8.9, 9.5], "rev-vdW-DF2": [8.3, 9.1, 9.6], "optB88-vdW": [7.9, 8.7, 9.3], "HSE06-D3(BJ)": [7.9, 8.8, 9.3], "ωB97M-V": [7.2, 8.2, 8.9], "spread": [1.1, 0.9, 0.7]}, "desorption_of_its_by_product": {"log10_rate_constant_per_second": {"r²SCAN+rVV10": ["at once", "at once", "at once"], "rev-vdW-DF2": ["at once", "at once", "at once"], "optB88-vdW": [12.4, 12.9, "at once"], "HSE06-D3(BJ)": ["at once", "at once", "at once"], "ωB97M-V": ["at once", "at once", "at once"]}}, "log10_chance_that_a_colliding_molecule_reacts_before_it_leaves": {"r²SCAN+rVV10": [-14.3, -12.4, -11.0], "rev-vdW-DF2": [-16.9, -14.5, -12.8], "optB88-vdW": [-11.8, -10.3, -9.3], "HSE06-D3(BJ)": [-15.5, -13.3, -11.8], "ωB97M-V": [-12.9, -11.2, -10.1], "spread": [5.1, 4.2, 3.5]}, "log10_rate_per_site_per_second_if_it_were_the_only_reaction": {"r²SCAN+rVV10": [-10.1, -8.2, -6.9], "rev-vdW-DF2": [-12.7, -10.3, -8.7], "optB88-vdW": [-7.6, -6.2, -5.2], "HSE06-D3(BJ)": [-11.3, -9.2, -7.7], "ωB97M-V": [-8.7, -7.1, -6.0], "spread": [5.1, 4.1, 3.5]}}, {"equation": "[C₂F₃O₂]* + Mo(CO)₆ → [C₂F₃O₂]Mo(CO)₅* + CO, where the inhibitor's group is in square brackets", "vibrations": "calculated and estimated", "over_its_transition_state_from_the_bound_molecule": {"log10_prefactor_per_second_at_250_C": 13.0, "log10_rate_constant_per_second": {"r²SCAN+rVV10": [-5.1, -1.6, 0.7], "rev-vdW-DF2": [-4.2, -0.9, 1.3], "optB88-vdW": [-4.6, -1.3, 1.0], "HSE06-D3(BJ)": [-4.4, -1.1, 1.2], "ωB97M-V": [-4.4, -1.1, 1.2], "spread": [0.9, 0.7, 0.6]}}, "log10_rate_per_site_per_second_if_it_were_the_only_reaction": {"r²SCAN+rVV10": [-10.5, -8.4, -7.0], "rev-vdW-DF2": [-11.8, -9.5, -7.9], "optB88-vdW": [-8.5, -6.8, -5.6], "HSE06-D3(BJ)": [-10.6, -8.5, -7.0], "ωB97M-V": [-9.7, -7.8, -6.5], "spread": [3.3, 2.7, 2.3]}}]}}, "run_times": ["annealing of the layer with the learned potential PET-MAD and D3(BJ), 2 runs (121 to 126 atoms): 441 to 444 s each on 16 vCPUs (AMD EPYC).", "search for the precursor's poses on the layer with the learned potential PET-MAD and D3(BJ), 2 runs (134 to 139 atoms): 756 to 948 s each on 16 vCPUs (AMD EPYC).", "search for the precursor's reaction in the layer with the learned potential PET-MAD and D3(BJ), 4 runs (134 to 139 atoms): 1,981 to 2,963 s each on 16 vCPUs (AMD EPYC, Intel Xeon).", "r²SCAN+rVV10 relaxation of a molecule in the DFT code, with the learned potential PET-MAD choosing the steps, 2 runs (2 to 13 atoms): 12 to 93 s each on 8 vCPUs (AMD EPYC).", "r²SCAN+rVV10 single point of a molecule in the DFT code, with a search for lower electronic states, 2 runs (2 to 13 atoms): 19 to 57 s each on 8 vCPUs (AMD EPYC).", "r²SCAN+rVV10 relaxation, with the learned potential PET-MAD choosing the steps, 23 runs (121 to 139 atoms): 21 to 445 s each on 16 vCPUs (AMD EPYC, Intel Xeon).", "anneals by molecular dynamics, and relaxations with a learned potential, and not DFT, 6 runs (134 to 139 atoms): 119 to 253 s each on one shared H100.", "r²SCAN+rVV10 single point, with a search for lower electronic states, 16 runs (121 to 139 atoms): 93 to 547 s each on 16 vCPUs (AMD EPYC, Intel Xeon).", "r²SCAN+rVV10 search for a saddle in the DFT code, with the learned potential PET-MAD choosing the steps, 7 runs (134 to 139 atoms): 291 to 1,083 s each on 16 vCPUs (AMD EPYC, Intel Xeon).", "rev-vdW-DF2 single point, with a search for lower electronic states, 2 runs (121 to 126 atoms): 48 to 145 s each on 16 vCPUs (AMD EPYC, Intel Xeon).", "optB88-vdW single point, with a search for lower electronic states, 2 runs (121 to 126 atoms): 66 to 75 s each on 16 vCPUs (Intel Xeon).", "HSE06-D3(BJ) single point, with a search for lower electronic states, 2 runs (121 to 126 atoms): 244 to 251 s each on 16 vCPUs (AMD EPYC).", "ωB97M-V single point, with a search for lower electronic states, 2 runs (121 to 126 atoms): 882 to 1,701 s each on 16 vCPUs (AMD EPYC, Intel Xeon).", "rev-vdW-DF2 single point of a molecule in the DFT code, with a search for lower electronic states, 2 runs (2 to 13 atoms): 11 to 28 s each on 8 vCPUs (AMD EPYC).", "optB88-vdW single point of a molecule in the DFT code, with a search for lower electronic states, 2 runs (2 to 13 atoms): 10 to 29 s each on 8 vCPUs (AMD EPYC).", "HSE06-D3(BJ) single point of a molecule in the DFT code, with a search for lower electronic states (13 atoms): 12 s on one H100.", "ωB97M-V single point of a molecule in the DFT code, with a search for lower electronic states (13 atoms): 28 s on one H100.", "HSE06-D3(BJ) single point of a molecule in the DFT code, with a search for lower electronic states (2 atoms): 19 s on 8 vCPUs (Intel Xeon).", "ωB97M-V single point of a molecule in the DFT code, with a search for lower electronic states (2 atoms): 28 s on 8 vCPUs (AMD EPYC).", "rev-vdW-DF2 single points on 7 structures in the DFT code, with a search for lower electronic states, 2 runs (134 to 139 atoms): 370 to 440 s each on 16 vCPUs (AMD EPYC).", "optB88-vdW single points on 7 structures in the DFT code, with a search for lower electronic states, 2 runs (134 to 139 atoms): 1,065 to 1,143 s each on 16 vCPUs (Intel Xeon).", "HSE06-D3(BJ) single points on 7 structures in the DFT code, with a search for lower electronic states, 2 runs (134 to 139 atoms): 1,997 to 2,821 s each on 16 vCPUs (AMD EPYC, Intel Xeon).", "ωB97M-V single points on 7 structures in the DFT code, with a search for lower electronic states (139 atoms): 21,190 s on 16 vCPUs (Intel Xeon).", "r²SCAN+rVV10 force constants by finite differences in the DFT code, 3 runs (134 to 139 atoms): 1,492 to 1,965 s each on 16 vCPUs (Intel Xeon).", "r²SCAN+rVV10 force constants by finite differences in the DFT code (13 atoms): 405 s on 8 vCPUs (AMD EPYC).", "a run of the DFT code that needed more memory (134 atoms): 505 s on 16 vCPUs (AMD EPYC).", "ωB97M-V single points on 7 structures in the DFT code, with a search for lower electronic states (134 atoms): 4,061 s on 32 vCPUs (AMD EPYC)."]}